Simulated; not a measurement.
{"formula": "Ba2InMoO6", "space_group": "I4/mmm", "property": "band gap", "method": {"name": "HSE06, without phonons or spin–orbit coupling", "program": "dft", "known_error": "In our one test on a magnet of a 4d or 5d metal HSE06's gap was about 2 eV wider than the measured one, and in 44 magnetic insulators of 3d metals it missed by 0.7 eV on average."}, "notes": ["Those differ slightly, which adds to the error of any difference between the runs, and can by itself fail a check.", "Whether the gap is direct is judged in the zone of the magnetic cell, which is twice as large as the crystal's primitive cell and folds its bands.", "HSE06 with spin–orbit coupling isn't set up here for magnets.", "Spin–orbit coupling, which is left out, may change this gap.", "An atomic sphere holds only a third to three quarters of a 4d or 5d ion's spin.", "The remaining notes are on the crystal's structure and ground state.", "The gap in r²SCAN+U may be too narrow, but a U on Mo or W can also open a gap in a crystal that is really a metal.", "r²SCAN+U can choose the wrong magnetic order, or give one to a crystal that really has none.", "A U can give moments to a compound with one d electron that really has none, as it does the metal SrVO₃, and VO₂, whose ions really pair."], "caution": "Some of these results are doubtful; see the notes after them.", "structure": {"cell": {"a": 5.887, "c": 8.165}, "sites": [["Ba", "4d", 0, 0.5, 0.25], ["In", "2a", 0, 0, 0], ["Mo", "2b", 0, 0, 0.5], ["O", "4e", 0, 0, 0.2667], ["O", "8h", 0.2579, 0.2579, 0]], "relaxed_in": "r²SCAN+U (U = 2.7 eV on Mo)", "starting_structure": "a calculated one from the Alexandria database"}, "values": {"band_gap_eV": 1.65, "gap_type": "indirect, but nearly direct", "least_direct_gap_eV": 1.67, "band_gap_with_spin_orbit_eV": null, "sizes_of_the_largest_moments_within_atomic_spheres_μB": {"Mo": 0.5}}, "ground_state": {"method": "r²SCAN+U", "program": "dft", "energy_above_hull_meV_per_atom": 0, "band_gap_eV": 1.16, "magnetic_order": "antiferromagnetic"}, "notes_on_the_results": {"notes": ["HSE06 can hold up moments and open a false gap in a compound of a 4d or 5d metal that is really a metal, as many ruthenates and molybdates are."]}, "run_times": {"this_property": ["HSE06 single point (20 atoms, 32 k-points, spin-polarised): 31 s on 16 vCPUs (AMD EPYC).", "PBEsol+U single point, 2 runs (20 atoms, 8 k-points, spin-polarised): 10 to 11 s each on 4 vCPUs (AMD EPYC).", "PBEsol+U search for the lowest filling of the orbitals (20 atoms, 8 k-points, spin-polarised, light settings): 39 s on 4 vCPUs (AMD EPYC).", "HSE06 single point (20 atoms, 32 k-points, spin-polarised): 1.8 min on 16 vCPUs (AMD EPYC).", "Together these used 40 vCPU-minutes."]}}